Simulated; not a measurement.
{"formula": "Ca2ThSi8O20", "space_group": "I422", "property": "band gap", "method": {"name": "HSE06, without phonons or spin–orbit coupling, but for the values that name the coupling", "program": "dft"}, "notes": ["The change that spin–orbit coupling makes to the gap is from HSE06 made self-consistent with it."], "structure": {"cell": {"a": 7.478, "c": 15.041}, "sites": [["Ca", "4c", 0, 0.5, 0], ["Th", "2a", 0, 0, 0], ["Si", "16k", 0.1674, 0.2479, 0.6474], ["O", "8j", 0.2037, 0.7037, 0.25], ["O", "16k", 0.0485, 0.2463, 0.3733], ["O", "16k", 0.106, 0.2569, 0.9193]], "relaxed_in": "r²SCAN", "starting_structure": "a measured one from the Crystallography Open Database"}, "values": {"band_gap_eV": 6.79, "gap_type": "direct", "valence_top_at": "Γ", "conduction_bottom_at": "Γ", "least_direct_gap_eV": 6.79, "band_gap_with_spin_orbit_eV": 6.78, "least_direct_gap_with_spin_orbit_eV": 6.78}, "ground_state": {"method": "r²SCAN", "program": "dft", "energy_above_hull_meV_per_atom": 0, "band_gap_eV": 5.62, "band_gap_with_spin_orbit_eV": 5.61, "magnetic_order": "none"}, "notes_on_the_results": {"on_the_method": {"known_error": "In our tests on 19 crystals other than halides to which it gave over 6 eV, HSE06 missed the measured gap, mostly an edge of absorption, by 0.65 eV on average, and was usually too narrow."}}, "run_times": {"this_property": ["HSE06 single point with band energies, 2 runs (31 atoms, 16 k-points): 47 s (bands at 2 k-points) and 47 s (bands at 1 k-point) on 16 vCPUs (AMD EPYC).", "HSE06+SOC single point with band energies (31 atoms, 16 k-points, bands at 1 k-point): 3.6 min on 32 vCPUs (AMD EPYC).", "Together these used 2.3 vCPU-hours."]}}